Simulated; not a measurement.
{"material": "amorphous In₀.₈Ti₀.₂O₁.₆ on GaN", "family": "amorphous insulators on GaN and silicon carbide", "design": {"channel": "GaN", "host": "In", "guest": "Ti", "share": 0.2, "nitrogen": 0}, "what": "one cell of amorphous In₀.₈Ti₀.₂O₁.₆", "formula": "In36Ti9O72", "method": "Quenched from the melt with the learned potential PET-MAD, which also gave the vibrations, and relaxed with its cell in r²SCAN (our DFT code). The gap with vibrations is from one snapshot, so its difference from the gap at rest is noisy. A gap is at Γ. It passes over one filled level for every 20 anions, and up to as many empty ones that are spread over fewer than ten atoms. The optical permittivity is from r²SCAN in VASP.", "check_against_measurements": {"summary": "Barriers for holes were compared with 18 photoemission values from three groups, mostly of simple oxides on GaN. A change of insulator within one group's values was 0.63 eV off, against 1.03 eV for predicting no change, but among the metal oxides alone it was hardly better than predicting no change. Barriers for electrons failed the same check (1.6 eV off, no better than no change), and oxynitrides, the interface's own dipole and the other properties are unchecked.", "properties": {"barrier for holes": {"bar": "missed, with an error in a change of 0.63 eV, where 0.5 was allowed and predicting no change gives 1.03", "least_change_taken_as_resolved": "0.65 eV"}}, "failed": {"barrier for electrons": "an error in a change of 1.63 eV, against a bar of 0.50 and 1.60 for predicting no change"}}, "known_limit": "Against 12 measured cases on GaN and SiC, ten of this method's conduction edges were within about 0.8 eV, as often high as low. MgO's was about 3 eV too low, and that of an oxide of Al and Ti 1.5 eV too high. So a change in the barrier for electrons between insulators was no better than predicting none.", "caveats": ["By our own rule, a cell is partly crystallised if its cations' strongest Bragg peak is over half a perfect crystal's. Glassy ones have 0.15 to 0.4 of it, and some lie between.", "The hybrid's gaps of these glasses can miss those of real films by about 2 eV either way. Silica's is 9.9 eV against a measured 8.9 (Afanas'ev and Stesmans, 2000), and MgO's barriers on GaN are 2.3 eV for holes and 0.1 for electrons, against a measured 1.2 and 2.8 (Supardan and colleagues, 2019)."], "quench_ps": 14.1, "partly_crystallised": false, "density_g_cm3": 6.032, "optical_permittivity_zz": 4.421, "gap_ev": {"r2scan": 1.786, "hse06": 2.748, "dielectric_dependent_pbe0": 3.259, "dielectric_dependent_pbe0_with_vibrations": 3.084}, "cations": {"In": {"anions_around": 5.417, "median_bond_angstrom": 2.154}, "Ti": {"anions_around": 5.556, "median_bond_angstrom": 1.931}}, "largest_force_left_ev_angstrom": 0.024, "structure_from_learned_potential": {"lattice_angstrom": [[11.689, 0.0, 0.0], [0.0, 11.689, 0.0], [0.0, 0.0, 11.689]], "sites_fractional": [["O", 0.4471, 0.0638, 0.0172], ["In", 0.0978, 0.9404, 0.7779], ["O", 0.3706, 0.2868, 0.2803], ["O", 0.1275, 0.0172, 0.9358], ["In", 0.0304, 0.4194, 0.6121], ["O", 0.8147, 0.4659, 0.2022], ["Ti", 0.1032, 0.0532, 0.1263], ["Ti", 0.4897, 0.9499, 0.3289], ["In", 0.3731, 0.7975, 0.8421], ["O", 0.4684, 0.293, 0.8952], ["O", 0.8697, 0.4201, 0.6945], ["In", 0.2011, 0.3151, 0.3493], ["O", 0.7555, 0.7278, 0.9513], ["In", 0.4684, 0.7386, 0.4813], ["O", 0.2829, 0.4863, 0.3097], ["O", 0.4544, 0.6019, 0.5991], ["In", 0.2929, 0.3825, 0.8821], ["In", 0.7067, 0.8224, 0.2655], ["O", 0.1425, 0.0406, 0.6275], ["Ti", 0.8653, 0.7517, 0.8405], ["O", 0.18, 0.4346, 0.4955], ["O", 0.6577, 0.461, 0.9653], ["O", 0.8292, 0.2215, 0.1801], ["O", 0.7147, 0.0086, 0.9763], ["O", 0.9958, 0.6477, 0.8381], ["In", 0.4709, 0.7572, 0.1511], ["O", 0.5556, 0.9235, 0.1915], ["O", 0.7681, 0.881, 0.7743], ["In", 0.0448, 0.1942, 0.876], ["O", 0.1152, 0.858, 0.3952], ["O", 0.9566, 0.2933, 0.5005], ["In", 0.4015, 0.1511, 0.1667], ["O", 0.7457, 0.48, 0.451], ["O", 0.9685, 0.8597, 0.8837], ["O", 0.5575, 0.4397, 0.2142], ["O", 0.9095, 0.0573, 0.4565], ["O", 0.3349, 0.3746, 0.7053], ["In", 0.5998, 0.524, 0.5431], ["In", 0.2147, 0.8964, 0.5374], ["O", 0.3088, 0.6961, 0.1289], ["O", 0.7973, 0.9778, 0.269], ["Ti", 0.7389, 0.8158, 0.612], ["In", 0.7243, 0.0712, 0.4712], ["In", 0.7673, 0.0714, 0.7808], ["O", 0.1149, 0.5723, 0.6602], ["In", 0.4865, 0.9867, 0.6726], ["In", 0.5138, 0.276, 0.7228], ["Ti", 0.0215, 0.5493, 0.9737], ["O", 0.1799, 0.9029, 0.1222], ["O", 0.7497, 0.224, 0.8895], ["O", 0.5607, 0.0831, 0.403], ["O", 0.0451, 0.316, 0.2716], ["In", 0.9773, 0.1388, 0.6045], ["O", 0.7488, 0.2411, 0.3963], ["O", 0.2456, 0.2025, 0.4757], ["In", 0.6931, 0.3233, 0.2469], ["In", 0.8027, 0.3917, 0.8591], ["O", 0.7869, 0.1624, 0.6239], ["O", 0.6347, 0.6885, 0.1726], ["O", 0.1152, 0.8018, 0.6624], ["O", 0.2294, 0.2162, 0.8522], ["In", 0.2989, 0.5312, 0.6179], ["In", 0.2337, 0.5413, 0.1402], ["O", 0.0837, 0.4645, 0.0945], ["In", 0.9612, 0.3312, 0.1102], ["In", 0.6336, 0.8565, 0.9088], ["O", 0.3912, 0.8973, 0.5393], ["O", 0.9974, 0.5768, 0.4606], ["O", 0.5952, 0.8479, 0.4022], ["O", 0.6332, 0.3848, 0.6582], ["Ti", 0.1559, 0.6543, 0.7975], ["O", 0.9926, 0.1527, 0.0501], ["Ti", 0.1622, 0.577, 0.4074], ["O", 0.1669, 0.5211, 0.8893], ["In", 0.2442, 0.2061, 0.6552], ["In", 0.5948, 0.151, 0.96], ["O", 0.3889, 0.8122, 0.3162], ["O", 0.2313, 0.1424, 0.1032], ["O", 0.5306, 0.839, 0.7621], ["O", 0.3099, 0.6495, 0.7648], ["O", 0.9536, 0.0734, 0.7734], ["In", 0.9848, 0.7059, 0.585], ["O", 0.3238, 0.9654, 0.7842], ["In", 0.5169, 0.3921, 0.0421], ["In", 0.2981, 0.0689, 0.9305], ["O", 0.4213, 0.1563, 0.6216], ["In", 0.8376, 0.0509, 0.1026], ["O", 0.9741, 0.3496, 0.9277], ["In", 0.732, 0.5834, 0.0711], ["O", 0.8694, 0.5256, 0.975], ["O", 0.8419, 0.6992, 0.6924], ["O", 0.0422, 0.0671, 0.2665], ["O", 0.0788, 0.2663, 0.6963], ["In", 0.9471, 0.907, 0.3534], ["O", 0.2509, 0.6729, 0.4828], ["O", 0.5734, 0.2333, 0.1232], ["In", 0.2196, 0.7958, 0.2589], ["O", 0.489, 0.3692, 0.4548], ["O", 0.3461, 0.439, 0.0413], ["O", 0.6622, 0.9569, 0.5944], ["O", 0.4974, 0.5897, 0.3769], ["Ti", 0.448, 0.4529, 0.3308], ["O", 0.6492, 0.7027, 0.5643], ["O", 0.9693, 0.9271, 0.0984], ["In", 0.421, 0.1906, 0.4364], ["O", 0.1846, 0.7905, 0.8894], ["O", 0.3666, 0.0497, 0.309], ["In", 0.8563, 0.571, 0.3448], ["O", 0.128, 0.6389, 0.2702], ["O", 0.5821, 0.1042, 0.7807], ["O", 0.862, 0.7401, 0.294], ["In", 0.7806, 0.3343, 0.559], ["O", 0.8694, 0.8321, 0.5168], ["Ti", 0.0703, 0.836, 0.0152], ["In", 0.9297, 0.1993, 0.3422], ["O", 0.0427, 0.6887, 0.0524], ["O", 0.485, 0.79, 0.9796]]}, "structure_after_r2scan": {"lattice_angstrom": [[11.648, -0.063, 0.062], [-0.063, 11.39, -0.222], [0.062, -0.222, 11.866]], "sites_fractional": [["O", 0.4559, 0.0554, 0.0039], ["In", 0.0874, 0.945, 0.7829], ["O", 0.365, 0.2788, 0.2814], ["O", 0.1312, 0.015, 0.9411], ["In", 0.0395, 0.4147, 0.6022], ["O", 0.8083, 0.4587, 0.1773], ["Ti", 0.1121, 0.0854, 0.1194], ["Ti", 0.4908, 0.9444, 0.3276], ["In", 0.3788, 0.8003, 0.8419], ["O", 0.4704, 0.2959, 0.8937], ["O", 0.8743, 0.4307, 0.6794], ["In", 0.1882, 0.3011, 0.3444], ["O", 0.7536, 0.7591, 0.9849], ["In", 0.4456, 0.733, 0.4736], ["O", 0.2725, 0.4817, 0.3005], ["O", 0.4588, 0.6024, 0.5929], ["In", 0.3007, 0.3892, 0.8807], ["In", 0.6973, 0.7816, 0.2886], ["O", 0.1404, 0.0344, 0.631], ["Ti", 0.8628, 0.7439, 0.8667], ["O", 0.1894, 0.4329, 0.4883], ["O", 0.6532, 0.467, 0.9592], ["O", 0.832, 0.203, 0.1813], ["O", 0.7109, 0.0185, 0.9864], ["O", 0.0062, 0.6506, 0.8258], ["In", 0.4632, 0.7546, 0.1441], ["O", 0.5605, 0.9159, 0.1941], ["O", 0.7677, 0.8828, 0.789], ["In", 0.0379, 0.2209, 0.8676], ["O", 0.114, 0.8715, 0.395], ["O", 0.9641, 0.283, 0.498], ["In", 0.4143, 0.1401, 0.1621], ["O", 0.747, 0.4602, 0.4269], ["O", 0.9667, 0.8634, 0.8958], ["O", 0.5542, 0.4303, 0.219], ["O", 0.9208, 0.0468, 0.4431], ["O", 0.3428, 0.3715, 0.7064], ["In", 0.6008, 0.5179, 0.5256], ["In", 0.2076, 0.8807, 0.5439], ["O", 0.2952, 0.7037, 0.1235], ["O", 0.7887, 0.9446, 0.2897], ["Ti", 0.7398, 0.8045, 0.6305], ["In", 0.7277, 0.0542, 0.4633], ["In", 0.7674, 0.0719, 0.7686], ["O", 0.1303, 0.562, 0.6655], ["In", 0.4878, 0.9821, 0.6684], ["In", 0.5173, 0.2775, 0.7202], ["Ti", 0.0156, 0.5485, 0.9589], ["O", 0.1806, 0.9213, 0.1274], ["O", 0.7493, 0.2352, 0.8703], ["O", 0.5592, 0.0773, 0.4091], ["O", 0.003, 0.3766, 0.291], ["In", 0.9818, 0.1289, 0.5977], ["O", 0.7502, 0.2265, 0.3918], ["O", 0.2409, 0.1997, 0.4786], ["In", 0.6933, 0.318, 0.2505], ["In", 0.7906, 0.4103, 0.838], ["O", 0.7942, 0.1564, 0.6136], ["O", 0.6172, 0.669, 0.1755], ["O", 0.1153, 0.7945, 0.676], ["O", 0.2264, 0.2209, 0.8479], ["In", 0.3064, 0.5232, 0.6166], ["In", 0.2237, 0.543, 0.1402], ["O", 0.0701, 0.476, 0.0864], ["In", 0.947, 0.3425, 0.1142], ["In", 0.6288, 0.8673, 0.9151], ["O", 0.3843, 0.8963, 0.5405], ["O", 0.004, 0.5738, 0.4755], ["O", 0.5826, 0.838, 0.4094], ["O", 0.6379, 0.3877, 0.6526], ["Ti", 0.1678, 0.6581, 0.8018], ["O", 0.0246, 0.1941, 0.041], ["Ti", 0.1621, 0.5779, 0.4082], ["O", 0.1667, 0.5216, 0.8919], ["In", 0.2464, 0.2, 0.6557], ["In", 0.5998, 0.159, 0.9514], ["O", 0.3829, 0.8084, 0.3123], ["O", 0.2526, 0.1531, 0.0884], ["O", 0.5369, 0.8381, 0.7617], ["O", 0.3212, 0.6404, 0.7697], ["O", 0.9539, 0.0804, 0.7731], ["In", 0.9763, 0.6797, 0.6253], ["O", 0.3276, 0.9659, 0.7799], ["In", 0.5172, 0.3967, 0.0459], ["In", 0.3023, 0.0761, 0.9239], ["O", 0.423, 0.1536, 0.6186], ["In", 0.8121, 0.021, 0.1264], ["O", 0.954, 0.3797, 0.9229], ["In", 0.7324, 0.5906, 0.0659], ["O", 0.8555, 0.574, 0.9364], ["O", 0.8241, 0.6866, 0.7221], ["O", 0.0922, 0.1556, 0.2626], ["O", 0.0793, 0.268, 0.694], ["In", 0.9364, 0.8676, 0.383], ["O", 0.2512, 0.681, 0.4849], ["O", 0.5775, 0.2315, 0.1189], ["In", 0.2134, 0.8092, 0.2564], ["O", 0.4863, 0.3673, 0.4523], ["O", 0.3475, 0.4481, 0.0411], ["O", 0.6722, 0.9502, 0.5977], ["O", 0.4873, 0.5848, 0.3722], ["Ti", 0.4382, 0.4416, 0.3258], ["O", 0.6702, 0.6892, 0.5559], ["O", 0.9782, 0.9635, 0.1133], ["In", 0.4152, 0.1855, 0.4364], ["O", 0.1923, 0.792, 0.8978], ["O", 0.3691, 0.0444, 0.3018], ["In", 0.89, 0.5304, 0.3358], ["O", 0.1215, 0.6437, 0.2782], ["O", 0.583, 0.105, 0.7745], ["O", 0.8586, 0.7092, 0.3106], ["In", 0.7839, 0.3299, 0.5518], ["O", 0.8828, 0.8211, 0.5499], ["Ti", 0.0768, 0.851, 0.0181], ["In", 0.9304, 0.201, 0.3386], ["O", 0.0335, 0.7012, 0.0439], ["O", 0.486, 0.7787, 0.9762]]}, "run_times": ["r²SCAN and HSE06 on the channel's crystal in our DFT code (4 atoms): 11 s on 16 vCPUs (Intel Xeon).", "melt, quench and vibrations of the glass with PET-MAD, 6 runs (117 atoms): 2,919 to 3,316 s each on 4 vCPUs (AMD EPYC).", "r²SCAN relaxation of the glass in our DFT code, 6 runs (117 atoms): 172 to 987 s each on 16 vCPUs (AMD EPYC, Intel Xeon).", "levels of the glass in our DFT code, once with HSE06 and twice with dielectric-dependent PBE0, 6 runs (117 atoms): 412 to 1,124 s each on 16 vCPUs (AMD EPYC, Intel Xeon).", "melt and quench of the insulator on the channel with PET-MAD, 10 runs (294 atoms): 787 to 2,354 s each on 16 vCPUs (AMD EPYC, Intel Xeon).", "r²SCAN relaxation of the stack in our DFT code, 10 runs (384 atoms): 371 to 877 s each on 16 vCPUs (AMD EPYC, Intel Xeon)."]}